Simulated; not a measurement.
{"formula": "LiGaSe2", "space_group": "Pna2_1", "property": "relaxed structure and ground state", "method": {"name": "vdW-DF2", "program": "VASP 6.6.1", "in_general": "The crystal is relaxed with density functional theory in VASP, a plane-wave PAW code, using vdW-DF2, a nonlocal van der Waals functional, with spin. DFT starts from a learned potential's guess (PET-MAD or PET-OMat) where that lies near the starting structure, and from the starting structure too where the guess goes far. A few collinear magnetic orders are tried wherever a moment survives, and the relaxation keeps the starting symmetry unless such an order lowers it. All this is at 0 K, for perfectly ordered crystals, without zero-point energy, spin–orbit coupling or a Hubbard U. VASP gives the energies, forces and stresses, and our own optimiser moves the atoms and the cell, with the stress corrected for the finite cutoff."}, "values": {"volume_Å3_per_atom": 25.53, "density_g_per_cm3": 3.81, "formation_energy_eV_per_atom": -0.957, "band_gap_eV": 1.54, "least_direct_gap_eV": 1.54, "magnetic_order": "none"}, "structure": {"cell": {"a": 7.122, "b": 8.423, "c": 6.81}, "sites": [["Li", "4a", 0.089, 0.1231, 0], ["Ga", "4a", 0.0757, 0.626, 0.0014], ["Se", "4a", 0.0716, 0.6225, 0.3719], ["Se", "4a", 0.0898, 0.1292, 0.381]], "relaxed_in": "vdW-DF2", "starting_structure": "a measured one from the Crystallography Open Database", "before_relaxation": {"space_group": "Pna2_1", "cell": {"a": 6.832, "b": 8.237, "c": 6.535}, "sites": [["Li", "4a", 0.09, 0.122, 0], ["Ga", "4a", 0.073, 0.6259, 0.0049], ["Se", "4a", 0.0661, 0.6186, 0.3727], ["Se", "4a", 0.0936, 0.1348, 0.3884]]}}, "measured": ["Measured at an unlisted temperature: a = 6.832 Å, b = 8.237 Å and c = 6.535 Å (Isaenko et al., Crystal Research and Technology 38, 379, 2003; COD 1531591). The relaxed volume is 11.1% larger. In the measured cell, the relaxed fractional coordinates put every atom within 0.06 Å of its measured place."], "notes_on_the_results": {"notes": ["Relaxed LiGaSe₂: space group Pna2_1, 16 atoms in the primitive cell, 25.53 Å³ per atom, 3.81 g/cm³", "Neighbours: Li has 4 Se at 2.57 to 2.61 Å [LiSe₄ tetrahedron]. Ga has 4 Se (1 at 2.50, 1 at 2.51 and 2 at 2.52 Å) [GaSe₄ tetrahedron]. Se1 has 2 Ga at 2.50 and 2.52 Å and 2 Li at 2.57 and 2.58 Å. Se2 has 2 Ga at 2.51 and 2.52 Å and 2 Li at 2.59 and 2.61 Å.", "Formation energy: −0.957 eV per atom, from bcc Li (space group Im-3m), α-Ga (space group Cmce) and trigonal Se (space group P3_121).", "Magnetism: no moments survive from a start with parallel spins.", "Band gap (vdW-DF2): 1.54 eV, direct, at Γ."]}, "run_times": {"this_calculation": ["VASP, vdW-DF2 single point, 2 runs (16 atoms): 42 s (3×3×3 k-mesh, spin-polarised, light settings) and 63 s (54 k-points) on 32 vCPUs (AMD EPYC).", "The learned potential PET-OMat, finite-difference Hessian to precondition DFT's relaxation (16 atoms): 11 s on 4 vCPUs (AMD EPYC).", "VASP, vdW-DF2 relaxation (16 atoms, 3×3×3 k-mesh, 3 steps): 81 s on 32 vCPUs (AMD EPYC).", "VASP, vdW-DF2 single point with band energies (16 atoms, 24 k-points, bands at 77 k-points): 97 s on 32 vCPUs (AMD EPYC).", "Together these used 2.5 vCPU-hours."]}}